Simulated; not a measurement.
{"formula": "La10Se19", "space_group": "P4_2/n", "property": "spin–orbit splittings at the band edges", "method": {"name": "r²SCAN with spin–orbit coupling", "program": "dft", "known_error": "In our tests on 11 semiconductors with no atom heavier than tellurium, r²SCAN's split-off energies were typically 5% under the measured ones (in Carrier and Wei, arXiv:cond-mat/0403409), while its gaps are usually too narrow, and its spin splittings have had only one test against measurement (Sakano et al., arXiv:1205.3005)."}, "notes": ["The bands, and so the gap, were made self-consistent with spin–orbit coupling, with no atom moved.", "The crystal has an inversion, which with time reversal keeps every level twofold, so no band's spins are split.", "Coordinates of k are in the reciprocal axes of the conventional cell."], "caution": "The crystal's structure or ground state is in some doubt; see the notes after the results.", "structure": {"origin_choice": 2, "cell": {"a": 9.462, "c": 17.107}, "sites": [["La", "4e", 0.75, 0.25, 0.1153], ["La", "8g", 0.043, 0.1528, 0.3795], ["La", "8g", 0.0543, 0.1482, 0.8964], ["Se", "2a", 0.25, 0.25, 0.25], ["Se", "4e", 0.75, 0.25, 0.4341], ["Se", "8g", 0.028, 0.6786, 0.2504], ["Se", "8g", 0.0486, 0.1522, 0.0736], ["Se", "8g", 0.0525, 0.1488, 0.5631], ["Se", "8g", 0.0708, 0.6145, 0.7492]], "relaxed_in": "r²SCAN+rVV10", "starting_structure": "a calculated one from the Materials Project"}, "values": {"r²SCAN_gap_without_the_coupling_eV": 0.82, "r²SCAN_gap_with_the_coupling_eV": 0.81, "valence_top_at": "near k = (0.21, 0.06, 0.23)", "conduction_bottom_at": "Γ", "valence_spin_splitting_meV": 0, "valence_spin_splitting_coefficient_α_eV_Å": 0, "conduction_spin_splitting_meV": 0, "conduction_spin_splitting_coefficient_α_eV_Å": 0}, "ground_state": {"method": "r²SCAN+rVV10", "program": "dft", "energy_above_hull_meV_per_atom": 0, "magnetic_order": "none"}, "notes_on_the_results": {"notes": ["Without the coupling, neither edge is a threefold level that lies clear of the other bands, so no split-off energy is given.", "The remaining notes are on the crystal's structure and ground state.", "At its size, the gap in r²SCAN+rVV10 is typically 20 to 40% too narrow, by our tests, and can be under half the real one."]}, "run_times": {"this_property": ["r²SCAN single point, 2 runs (58 atoms): 16 s (8 k-points) and 30 s (36 k-points) on 16 vCPUs (AMD EPYC).", "r²SCAN single point with band energies, 5 runs (58 atoms, 18 k-points): from 40 s (bands at 10 k-points) to 71 s (bands at 25 k-points) on 16 vCPUs, summing to 4.7 min.", "r²SCAN+SOC single point with band energies (58 atoms, 18 k-points, with a search for the band edges over many further k-points): 4.1 min on 16 vCPUs (AMD EPYC).", "Together these used 2.6 vCPU-hours."]}}